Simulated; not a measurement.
{"material": "amorphous SiO₂/largely crystalline HfO₂ with an oxide layer of 50% In and 50% Nb", "family": "dipole layers between amorphous silica and largely crystalline hafnia", "design": {"dopant": "Nb", "codopant": "In", "share": 50}, "added_cations_1e14_per_cm2": {"In": 3.63, "Nb": 3.63}, "method": "Learned potentials made this structure. NEP89 quenched the two films, and PET-MAD relaxed them, and then, with every mass set to 25 u, melted the middle of the stack at 5000 K, held it at 3200 K for 4.5 ps, cooled it to 1400 K in 9 ps and then to 100 K, and relaxed it. r²SCAN at 500 eV (PAW, Γ point, dipole correction) then relaxed it for up to 12 steps, towards 0.12 eV/Å. Atoms tagged 0 stayed where the potentials put them, and those tagged 2 moved as one body. The undoped stacks' and crystalline oxides' values were calculated beforehand in the DFT code, with the same PAW files. A threshold shift is the vacuum step of a blank, which is the same stack with a layer of HfO₂, less this stack's.", "check_against_measurements": "This method missed its check: for six elements, differences between mean shifts were 0.32 V off, where 0.25 was allowed and predicting no change gives 0.44. That supports a large change's direction, and not its size. The other quantities are unchecked. No measured shift was compared for In. No measured shift was compared for Nb.", "limits": "There is no silicon channel, gate metal or fixed charge, and the layer was put at the interface by hand. The potentials have no explicit long-range electrostatics. PET-MAD's energies favour large dipoles more than r²SCAN's do, so it probably exaggerates differences between layers. The slab's free faces can set its gap. The melt's height is fixed by an assumed volume for each oxide, which the added thickness mostly repeats.", "note": "This is one small glass. Its step scatters from glass to glass by 0.6 to 1.2 V, depending on the layer, so only the mean of many is a prediction. A state's shares are as the DFT code divides it among the atoms, and another division would give other shares.", "zero_of_the_shifts": "The blank only adds HfO₂ to HfO₂, which should shift nothing, yet its vacuum step lies 0.26 ± 0.05 V from that of the stack with no layer, for an unknown cause. So the zero of these shifts is unsure by about that much, and those from the blank were mostly more negative than the measured ones. This layer's mean shift is negative from the blank and positive from the stack with no layer, so the calculation doesn't show which way it moves a threshold.", "threshold_shift_of_all_cells_V": {"mean": -0.036, "standard_error": 0.068, "cells": 126, "mean_from_the_stack_with_no_layer": 0.229}, "r2SCAN": {"vacuum_step_hafnia_less_silica_eV": -1.08, "slab_gap_eV": 3.024, "highest_filled_state_shares": {"Si": 0.0, "O": 0.94, "Hf": 0.06, "Nb": 0.0, "In": 0.0}, "lowest_empty_state_shares": {"Si": 0.01, "O": 0.47, "Hf": 0.1, "Nb": 0.14, "In": 0.27}, "threshold_shift_V": -0.339, "largest_force_left_eV_per_angstrom": 0.109, "dopants": {"In": {"effective_coordination_number": 4.8, "oxygen_bond_angstrom": 2.135, "share_of_its_oxygens_on_Si": 0.3, "share_of_its_oxygens_on_Hf": 0.6}, "Nb": {"effective_coordination_number": 4.75, "oxygen_bond_angstrom": 1.926, "share_of_its_oxygens_on_Si": 0.32, "share_of_its_oxygens_on_Hf": 0.63}}, "Si_O_Si_bridges": 42, "oxygens_on_one_Si": 12, "O_O_bonds": 0}, "structure_from_the_learned_potentials": {"cell_angstrom": [10.5, 10.5, 30.0], "elements": "Si O O Si Si Si Si O O Si Si O Si O O O O O O Si O O Si O O O O Si O Si O Si O O O O O O Si O O O Si O Si O Si Si O Si O Si Si O O Si O O O O O O O Si O Si O O O O O O O O O Hf Hf Hf O O O Hf O Hf O Hf O Hf Hf Hf O O O Hf O O Hf Hf O O Hf Hf O O O Hf O O Hf O O Hf O O O O O Hf Hf O O Hf O O Hf O O Hf Hf O O O O O O O O O O O Hf O O O O Nb O O Nb O O In O O Nb O O O In O O Nb In O O In O O", "tags": "000110000011010101110110011001011111011101001111100011011110010010101010121212222212222122112112112121211122111211212122112212222111211211211122111111111111111111111111", "positions_angstrom": [[0.76, 0.581, 6.127], [4.452, 4.374, 8.292], [8.65, 3.185, 7.016], [4.84, 4.338, 11.885], [9.781, 3.765, 10.744], [4.683, 7.5, 6.826], [5.706, 1.906, 6.219], [0.191, 9.733, 6.833], [2.17, 0.05, 5.474], [8.631, 1.666, 6.426], [10.214, 1.353, 14.694], [3.846, 8.143, 10.759], [9.533, 9.768, 7.976], [0.42, 2.564, 10.905], [4.379, 6.017, 6.213], [10.327, 5.107, 11.532], [1.183, 1.844, 7.052], [2.712, 1.782, 12.084], [3.589, 4.18, 10.886], [1.123, 1.487, 11.895], [5.341, 3.475, 5.954], [5.502, 9.958, 9.55], [6.792, 6.738, 10.972], [3.704, 10.429, 7.729], [3.813, 7.754, 8.182], [9.891, 7.01, 13.449], [8.654, 1.101, 14.143], [9.352, 4.511, 7.619], [2.787, 3.875, 6.316], [1.353, 5.16, 15.872], [4.206, 8.718, 5.836], [7.406, 0.73, 15.196], [10.036, 9.952, 9.483], [2.627, 4.287, 16.242], [1.931, 6.726, 15.826], [8.404, 3.088, 11.257], [7.197, 1.58, 5.676], [6.265, 8.214, 11.445], [3.163, 4.484, 9.353], [4.706, 10.492, 11.908], [8.646, 0.603, 7.669], [8.189, 6.475, 11.637], [1.56, 3.396, 7.263], [2.054, 3.38, 8.808], [2.958, 7.585, 9.506], [10.022, 7.81, 15.927], [9.769, 6.595, 11.929], [4.154, 1.481, 11.488], [1.711, 8.598, 9.5], [7.62, 7.162, 7.975], [9.89, 1.242, 5.433], [4.726, 0.668, 8.759], [5.081, 9.188, 10.941], [5.298, 2.672, 11.901], [8.622, 8.436, 7.972], [0.548, 9.188, 10.467], [6.986, 6.774, 9.385], [4.004, 1.548, 9.883], [0.138, 5.101, 16.998], [9.582, 4.357, 9.215], [0.354, 4.46, 6.984], [10.41, 7.855, 11.109], [4.675, 0.869, 5.499], [4.265, 4.461, 6.668], [0.997, 10.396, 11.482], [3.661, 10.243, 6.104], [2.56, 6.004, 9.503], [8.454, 5.859, 7.39], [0.418, 4.95, 14.588], [5.608, 1.663, 7.836], [5.835, 5.45, 11.283], [6.298, 7.531, 7.088], [4.655, 6.752, 18.659], [6.542, 1.51, 24.564], [5.144, 6.43, 15.738], [5.104, 1.509, 23.039], [6.179, 1.488, 18.273], [10.36, 5.004, 23.034], [6.216, 10.258, 22.752], [8.987, 5.003, 24.503], [3.691, 6.764, 22.559], [10.354, 1.509, 23.036], [4.764, 8.872, 16.532], [5.102, 8.51, 23.044], [3.689, 10.262, 22.556], [7.69, 10.258, 24.137], [8.949, 3.249, 22.551], [3.543, 6.861, 20.445], [7.692, 6.757, 24.137], [7.693, 3.254, 24.135], [10.494, 10.248, 18.912], [4.485, 4.949, 20.711], [3.731, 8.514, 24.516], [9.356, 6.132, 15.14], [10.026, 5.262, 20.883], [8.942, 6.759, 22.552], [3.953, 10.24, 20.473], [9.024, 10.379, 20.393], [1.29, 8.509, 24.564], [6.179, 1.119, 14.213], [2.44, 6.759, 24.141], [0.886, 1.681, 19.129], [6.225, 3.257, 22.743], [9.934, 3.075, 18.534], [7.718, 0.79, 19.283], [3.572, 3.004, 20.447], [0.976, 3.257, 22.744], [6.548, 5.005, 24.564], [4.344, 10.312, 15.061], [4.969, 1.517, 20.926], [5.348, 3.711, 16.092], [2.441, 3.257, 24.138], [7.07, 7.802, 17.327], [2.032, 1.667, 17.523], [0.969, 6.759, 22.751], [4.959, 8.345, 20.879], [0.967, 10.26, 22.75], [8.796, 6.842, 20.469], [2.437, 10.26, 24.14], [8.983, 8.509, 24.507], [7.761, 8.689, 20.21], [6.25, 8.247, 19.015], [3.732, 1.509, 24.513], [3.698, 3.255, 22.555], [3.494, 2.488, 16.494], [6.217, 6.76, 22.753], [1.296, 5.006, 24.564], [10.354, 8.51, 23.036], [5.109, 5.006, 23.04], [7.026, 6.267, 19.715], [8.104, 4.811, 16.308], [10.198, 8.518, 20.933], [8.939, 10.26, 22.55], [7.579, 1.668, 16.553], [5.311, 10.125, 18.992], [6.543, 8.508, 24.567], [1.815, 3.533, 19.72], [1.996, 6.51, 19.247], [1.29, 1.512, 24.565], [10.256, 1.398, 20.91], [0.844, 8.378, 19.196], [9.915, 7.024, 18.829], [3.736, 5.008, 24.509], [8.983, 1.504, 24.509], [0.216, 10.496, 15.4], [6.42, 8.071, 15.502], [7.204, 3.357, 18.376], [4.632, 4.692, 13.442], [5.954, 4.874, 14.86], [4.616, 3.002, 18.661], [7.332, 4.042, 13.906], [7.338, 2.357, 12.795], [3.253, 1.477, 14.864], [0.498, 1.725, 13.366], [8.756, 3.274, 17.086], [7.345, 6.614, 14.637], [7.513, 9.716, 15.646], [9.986, 2.51, 15.789], [3.579, 7.213, 16.889], [1.868, 8.83, 17.437], [2.61, 9.18, 14.732], [1.088, 8.841, 15.745], [5.831, 4.821, 18.893], [2.537, 8.738, 20.288], [2.557, 1.145, 20.189], [0.482, 5.016, 19.066], [4.986, 0.987, 16.713], [5.508, 8.932, 14.114]]}, "structure_after_r2SCAN": {"cell_angstrom": [10.5, 10.5, 30.0], "elements": "Si O O Si Si Si Si O O Si Si O Si O O O O O O Si O O Si O O O O Si O Si O Si O O O O O O Si O O O Si O Si O Si Si O Si O Si Si O O Si O O O O O O O Si O Si O O O O O O O O O Hf Hf Hf O O O Hf O Hf O Hf O Hf Hf Hf O O O Hf O O Hf Hf O O Hf Hf O O O Hf O O Hf O O Hf O O O O O Hf Hf O O Hf O O Hf O O Hf Hf O O O O O O O O O O O Hf O O O O Nb O O Nb O O In O O Nb O O O In O O Nb In O O In O O", "tags": "000110000011010101110110011001011111011101001111100011011110010010101010121212222212222122112112112121211122111211212122112212222111211211211122111111111111111111111111", "positions_angstrom": [[0.76, 0.581, 6.127], [4.452, 4.374, 8.292], [8.65, 3.185, 7.016], [4.878, 4.327, 11.915], [9.82, 3.769, 10.759], [4.683, 7.5, 6.826], [5.706, 1.906, 6.219], [0.191, 9.733, 6.833], [2.17, 0.05, 5.474], [8.631, 1.666, 6.426], [10.435, 1.305, 14.845], [3.891, 8.148, 10.757], [9.533, 9.768, 7.976], [0.462, 2.574, 10.983], [4.379, 6.017, 6.213], [10.398, 5.131, 11.482], [1.183, 1.844, 7.052], [2.789, 1.754, 12.122], [3.635, 4.156, 10.899], [1.19, 1.486, 11.953], [5.341, 3.475, 5.954], [5.52, 9.948, 9.524], [6.813, 6.729, 10.973], [3.704, 10.429, 7.729], [3.813, 7.754, 8.182], [9.944, 6.923, 13.421], [8.856, 1.132, 14.339], [9.352, 4.511, 7.619], [2.787, 3.875, 6.316], [1.57, 5.152, 16.144], [4.206, 8.718, 5.836], [7.614, 0.783, 15.398], [10.065, 9.966, 9.47], [2.9, 4.282, 16.338], [2.133, 6.722, 16.204], [8.456, 3.135, 11.362], [7.197, 1.58, 5.676], [6.306, 8.21, 11.448], [3.18, 4.469, 9.371], [4.804, 10.488, 11.913], [8.646, 0.603, 7.669], [8.215, 6.451, 11.626], [1.56, 3.396, 7.263], [2.054, 3.38, 8.808], [2.986, 7.578, 9.524], [10.223, 7.742, 15.981], [9.795, 6.592, 11.886], [4.236, 1.477, 11.523], [1.728, 8.578, 9.534], [7.62, 7.162, 7.975], [9.89, 1.242, 5.433], [4.726, 0.668, 8.759], [5.131, 9.192, 10.93], [5.359, 2.674, 11.964], [8.622, 8.436, 7.972], [0.568, 9.21, 10.473], [6.991, 6.774, 9.385], [4.056, 1.548, 9.916], [0.504, 4.867, 17.364], [9.582, 4.357, 9.215], [0.354, 4.46, 6.984], [10.384, 7.904, 11.122], [4.675, 0.869, 5.499], [4.265, 4.461, 6.668], [1.028, 10.413, 11.482], [3.661, 10.243, 6.104], [2.592, 5.995, 9.534], [8.454, 5.859, 7.39], [0.612, 5.025, 14.866], [5.608, 1.663, 7.836], [5.854, 5.45, 11.295], [6.298, 7.531, 7.088], [5.108, 6.747, 18.998], [6.944, 1.485, 24.883], [5.298, 6.399, 16.022], [5.506, 1.484, 23.357], [6.574, 1.49, 18.461], [10.761, 4.979, 23.353], [6.618, 10.232, 23.07], [9.389, 4.978, 24.821], [4.092, 6.739, 22.877], [10.756, 1.483, 23.354], [4.896, 8.812, 16.782], [5.504, 8.485, 23.362], [4.09, 10.237, 22.874], [8.091, 10.232, 24.455], [9.35, 3.223, 22.869], [3.971, 6.851, 20.751], [8.094, 6.731, 24.455], [8.095, 3.228, 24.453], [10.857, 10.254, 19.242], [4.922, 4.932, 21.041], [4.133, 8.489, 24.835], [9.476, 6.149, 15.142], [10.483, 5.26, 21.194], [9.344, 6.733, 22.87], [4.366, 10.233, 20.771], [9.389, 10.397, 20.692], [1.692, 8.484, 24.882], [6.393, 1.205, 14.404], [2.841, 6.733, 24.459], [1.261, 1.685, 19.452], [6.627, 3.232, 23.062], [10.28, 2.995, 18.851], [8.073, 0.777, 19.55], [4.002, 2.975, 20.751], [1.378, 3.231, 23.062], [6.95, 4.98, 24.882], [4.516, 10.282, 15.343], [5.367, 1.482, 21.256], [5.576, 3.677, 16.136], [2.843, 3.231, 24.456], [7.326, 7.868, 17.558], [2.368, 1.721, 17.824], [1.37, 6.733, 23.069], [5.37, 8.321, 21.186], [1.368, 10.234, 23.068], [9.246, 6.839, 20.786], [2.839, 10.234, 24.459], [9.385, 8.483, 24.825], [8.187, 8.673, 20.514], [6.664, 8.247, 19.332], [4.134, 1.484, 24.831], [4.099, 3.23, 22.873], [3.768, 2.496, 16.692], [6.619, 6.734, 23.071], [1.698, 4.981, 24.882], [10.755, 8.484, 23.355], [5.51, 4.981, 23.358], [7.493, 6.262, 20.002], [8.557, 4.802, 16.507], [10.61, 8.507, 21.243], [9.341, 10.234, 22.868], [7.897, 1.698, 16.752], [5.683, 10.096, 19.254], [6.945, 8.482, 24.885], [2.23, 3.525, 20.084], [2.506, 6.516, 19.369], [1.692, 1.487, 24.883], [10.644, 1.382, 21.237], [1.245, 8.409, 19.499], [10.373, 7.006, 19.134], [4.138, 4.982, 24.827], [9.384, 1.478, 24.828], [0.426, 10.435, 15.541], [6.547, 8.085, 15.78], [7.598, 3.362, 18.559], [4.693, 4.714, 13.474], [5.984, 4.926, 14.923], [5.046, 3.001, 18.959], [7.468, 4.179, 14.033], [7.463, 2.432, 12.979], [3.446, 1.448, 15.111], [0.648, 1.668, 13.465], [9.216, 3.303, 17.306], [7.412, 6.617, 14.856], [7.625, 9.764, 15.86], [10.334, 2.46, 15.969], [3.79, 7.11, 17.332], [2.068, 8.884, 17.667], [2.802, 9.141, 14.952], [1.31, 8.787, 15.969], [6.285, 4.809, 19.228], [2.946, 8.697, 20.586], [2.98, 1.122, 20.45], [0.927, 4.993, 19.376], [5.259, 0.989, 16.951], [5.675, 8.964, 14.357]]}, "run_times": ["melt and quench of 2 cells with the learned potential PET-MAD, 64 runs (168 atoms): 4,223 to 6,777 s each on 4 vCPUs (AMD EPYC).", "r²SCAN relaxation, 127 runs (168 atoms): 143 to 1,041 s each on 16 vCPUs (AMD EPYC, Intel Xeon).", "HSE06 single point, 4 runs (168 atoms): 606 to 761 s each on 16 vCPUs (AMD EPYC, Intel Xeon)."]}